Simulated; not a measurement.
{"formula": "Cs3NaMo2S8", "space_group": "P-3m1", "property": "refractive index and optical absorption", "method": {"name": "r²SCAN+rVV10 by independent particles, moved to HSE06's gap, without excitons, local fields, phonons or spin–orbit coupling", "program": "dft", "known_error": "In our tests on 54 crystals with direct gaps over 1.2 eV, it missed the refractive index measured below the gap by 3% on average, while Abbe numbers were about a quarter too high, and absorption near the edge was often only half the measured."}, "notes": ["The onsets share the error of HSE06's gap. In our tests on 150 semiconductors to which it gave 1 to 4 eV, HSE06 missed the measured gap by 0.3 eV on average, and was up to about 1 eV too narrow in ionic ones.", "The remaining notes are on the crystal's structure and ground state.", "The gap in r²SCAN+rVV10 is typically 20 to 30% too narrow, by our tests."], "structure": {"cell": {"a": 7.203, "c": 9.654}, "sites": [["Cs", "1a", 0, 0, 0], ["Cs", "2d", "1/3", "2/3", 0.3586], ["Na", "1b", 0, 0, 0.5], ["Mo", "2d", "1/3", "2/3", 0.7743], ["S", "2d", "1/3", "2/3", 0.9978], ["S", "6i", 0.1686, 0.8314, 0.6949]], "relaxed_in": "r²SCAN+rVV10", "starting_structure": "a calculated one from the Alexandria database"}, "values": {"refractive_index_at_long_wavelengths": 2.29, "electronic_permittivity": 5.22, "refractive_index_at_589_nm": 2.58, "refractive_index_at_589_nm_by_polarisation": {"across c": 2.57, "along c": 2.59}, "birefringence_at_long_wavelengths": 0.029, "birefringence_at_589_nm": 0.017, "abbe_number": null, "onset_of_direct_absorption_at_1_per_μm_eV": 2.71, "onset_above_band_gap_eV": 0.26, "onset_of_direct_absorption_at_10_per_μm_eV": 2.76, "direct_absorption_at_589_nm_per_μm": 0, "efficiency_of_an_ideal_solar_cell_0.5_μm_thick_by_direct_absorption_percent": 8.4}, "ground_state": {"method": "r²SCAN+rVV10", "program": "dft", "energy_above_hull_meV_per_atom": 26, "magnetic_order": "none"}, "notes_on_the_results": {"notes": ["Every transition is moved up by 0.59 eV, which makes the least direct gap 2.50 eV, as in HSE06. The band gap in HSE06 is 2.45 eV, and without phonons nothing is absorbed between the two.", "The transition across r²SCAN+rVV10's least direct gap, at M, is forbidden or nearly so: its Kane energy 2|p|²/m is under 0.01 eV. The first transition at that point whose mean Kane energy is 1 eV or more lies 1.47 eV higher.", "The polarisations' onsets lie close together: their spread, from where one reaches 1 per μm to where all do, is 0.02 eV.", "Up to 10 eV, the mean ε₂, smoothed by 0.1 eV, has 5 peaks, of which the lowest in energy and the most prominent are 8.3 at 2.9 eV, 7.7 at 4.5 eV, 3.7 at 5.5 eV and 4.7 at 6.6 eV.", "The mean index rises by 0.4738 from 656 to 486 nm, for an Abbe number of 3.3, which doesn't count, since the crystal absorbs at or near those wavelengths.", "Sunlight (AM1.5G) offers 6.8 mA/cm² above the band gap of 2.45 eV, of which a film 500 nm thick on a mirror, with no reflection at its front, absorbs 4.3. With only the radiative loss of a perfect absorber with that gap, a film's efficiency would be 8.4%."]}, "run_times": {"this_property": ["HSE06 single point with band energies (14 atoms, 36 k-points, bands at 3 k-points): 31 s on 16 vCPUs (Intel Xeon).", "r²SCAN+rVV10 single point with independent-particle optics (14 atoms, 48 k-points, 142 bands, k·p interpolation between the k-points): 34 s on 4 vCPUs (Intel Xeon).", "r²SCAN+rVV10 single point with independent-particle optics (14 atoms, 48 k-points, 1 k-point for the optics, 37 empty bands): 23 s on 4 vCPUs (Intel Xeon).", "Together these used 12 vCPU-minutes."]}}